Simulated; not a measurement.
{"formula": "TiSi", "space_group": "Cmcm", "property": "dilute substitutional solute", "of": {"solute": "Sb"}, "method": {"name": "r²SCAN supercell, relaxed in a fixed cell and corrected for its strain", "program": "dft", "known_error": "In pure non-magnetic metals, plain r²SCAN missed 22 measured heats of solution by 0.13 eV on average and up to 0.5, 32 changes of volume by 0.6 Å³ and up to 3.8, with transition metals' the worst, and 18 bindings with a vacancy by 0.07 eV and up to 0.2, and all three heats at saturation were 0.3 to 0.7 eV too high; no compound was checked."}, "notes": ["One atom of Sb took the place of one of Si or Ti in a supercell of 48 atoms that repeats every 9.4 Å, and the atoms were relaxed in the fixed cell. Each of two unlike sites was calculated."], "structure": {"cell": {"a": 3.509, "b": 9.358, "c": 3.593}, "sites": [["Ti", "4c", 0, 0.144, 0.25], ["Si", "4c", 0, 0.4171, 0.25]], "relaxed_in": "r²SCAN", "starting_structure": "a calculated one from the Alexandria database"}, "values": {"replaces": "Si", "heat_of_solution_from_its_element_eV": 1.5, "chemical_potential_of_the_replaced_atom_for_that_heat_from_its_element_eV": -0.54, "heat_of_solution_at_saturation_eV": 1.62, "change_of_volume_Å3_per_solute_atom": 10.7}, "ground_state": {"method": "r²SCAN", "program": "dft", "energy_above_hull_meV_per_atom": 0, "magnetic_order": "none"}, "notes_on_the_results": {"notes": ["Its heat of solution on Si is 1.50 eV, counted from rhombohedral Sb (space group R-3m). That is for the growth of the host that favours the solute most, with a chemical potential, counted from the element at 0 K, of −0.54 eV for Si, in equilibrium with solid Ti₅Si₄ from the Materials Project. The heat would be 3.62 eV on Ti, in the growth that favours each. So those differences needn't be site preferences. The Sb prefers the site of Si to that of Ti by 2.59 eV where the host is grown poorest in Si, and the site of Si to that of Ti by 1.63 eV where it is poorest in Ti. At saturation the heat on Si is 1.62 eV, with chemical potentials, counted from the elements at 0 K, of −0.09 eV for Sb and −0.51 eV for Si, in equilibrium with solid TiSb₂ from the Materials Project and solid Ti₅Si₂Sb₂ from Alexandria. That heat depends on how stable solid Ti₅Si₂Sb₂ really is, for which only a predicted structure was used. The higher the heat at saturation, the less dissolves.", "With the Sb on Si, relaxing moves the nearest atoms: 2 Si by 0.12 Å outwards; 7 Ti by 0.02 to 0.16 Å outwards. The Sb ends 0.11 Å off the site, and as nearest neighbours has 2 Si at 2.56 Å and 7 Ti at 2.61 to 2.86 Å. By the cell's stress and the host's bulk modulus, each atom of Sb would swell the crystal by 10.7 Å³, or 72% of a mean atom's volume. For the fixed cell's strain, 0.05 eV has been taken off its energy there. For a large misfit, larger cells changed the heats by up to 0.2 eV in our three tests, and may change them by more. This state has no moments, and no run started with one on the solute.", "On Ti the Sb would change the volume by +13.0 Å³, and has 7 Si at 2.46 to 3.11 Å and 4 Ti at 2.94 Å.", "No site between the atoms was calculated. Each cell was relaxed again after the Sb had been pushed 0.3 Å off its place, so that no symmetry could hold it. That gained no more than 0.02 eV. A lower form may still have been missed. Zero-point motion and the entropy of vibrations are left out."]}, "run_times": {"this_property": ["Choice of a supercell: 2 s on 16 vCPUs (AMD EPYC).", "r²SCAN single point, 3 runs (4 atoms, 2,304 k-points): 9 to 10 s each on 4 vCPUs (AMD EPYC), summing to 28 s.", "r²SCAN single point, 4 runs (48 atoms): from 31 s (3×3×3 k-mesh, spin-polarised) to 2.6 min (192 k-points) on 16 vCPUs (AMD EPYC), summing to 4.5 min.", "r²SCAN relaxation in a fixed cell, 6 runs (48 atoms, 3×3×3 k-mesh): from 21 s (4 steps) to 33 s (5 steps) on 16 vCPUs (AMD EPYC), summing to 2.6 min.", "Together these used 1.9 vCPU-hours.", "Its runs, timed or not, include those on the perfect crystal, but not any shared ones behind its elements' energies and its competing phases."]}}